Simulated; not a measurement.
{"formula": "Co3OF5", "space_group": "Pmn2_1", "property": "effective masses", "method": {"name": "r²SCAN+U without spin–orbit coupling or phonons, as the bare bands' conductivity masses, averaged over each edge's carriers at 300 K", "program": "The DFT code and BoltzTraP2 26.3.1"}, "notes": ["A carrier's mass is the harmonic mean over directions.", "The distance to the next band is the least at one k-point, among the states within 0.1 eV of the edge.", "The moments are held in their order, which a real crystal may have lost at 300 K. Another order, even of nearly the same energy, can halve or double a heavy mass.", "Values are capped at 50 mₑ. A heavier mass is only rough, and the interpolation's noise can make it far too light.", "These masses can depend strongly on the U, and with the same U two codes differed by a quarter in one of our tests. Real carriers in such a crystal may hop as small polarons, which are left out.", "Coordinates of k are in the reciprocal axes of the conventional cell.", "The remaining notes are on the crystal's structure and ground state.", "In our tests on five chlorides and bromides, the gap in r²SCAN with a U was up to 1.5 eV too narrow. We have tested no fluoride, whose gap may be several eV too narrow.", "r²SCAN+U can choose the wrong magnetic order, or give one to a crystal that really has none."], "caution": "Some of these results are doubtful; see the notes after them.", "values": {"electron_mass_mₑ": 16, "electron_masses_by_direction_mₑ": {"along b": 11, "along c": 11, "along a": "over 50"}, "electron_density_of_states_mass_mₑ": 18, "effective_density_of_conduction_states_at_300_K_per_cm3": 1.8e+21, "conduction_bottom_at": "near k = (0.5, 0.27, 0.23)", "distance_to_the_next_conduction_band_of_its_spin_eV": 0.21, "hole_mass_mₑ": 19, "hole_masses_by_direction_mₑ": {"along b": 8.8, "along c": 37, "along a": 48}, "hole_density_of_states_mass_mₑ": 16, "effective_density_of_valence_states_at_300_K_per_cm3": 1.5e+21, "valence_top_at": "zone-boundary point k = (0.5, 0, 0)", "distance_to_the_next_valence_band_of_its_spin_eV": 0.0}, "structure": {"cell": {"a": 9.417, "b": 4.652, "c": 4.616}, "sites": [["Co", "2a", 0, 0.2114, 0], ["Co", "4b", 0.1604, 0.7502, 0.4606], ["O", "2a", 0, 0.9448, 0.2656], ["F", "2a", 0, 0.5249, 0.6867], ["F", "4b", 0.1652, 0.0518, 0.7717], ["F", "4b", 0.1669, 0.4376, 0.161]], "relaxed_in": "r²SCAN+U (U = 2.3 eV on Co)", "starting_structure": "a calculated one from the Materials Project"}, "ground_state": {"method": "r²SCAN+U", "program": "dft", "energy_above_hull_meV_per_atom": 47, "magnetic_order": "antiferromagnetic", "kind_of_order_is_decided_in_this_method": false}, "notes_on_the_results": {"notes": ["Electrons, whose edge lies at a point near k = (0.5, 0.27, 0.23): 10.7 mₑ along b, 10.8 along c and 270 along a, with a harmonic mean of 15.8. Their density-of-states mass, with all bands and valleys, is 17.5 mₑ. At the edge's own wavevector, the next band of its spin lies 0.34 eV higher. Among the states within 0.1 eV of the edge, that vertical distance falls to about 0.21 eV.", "HSE06 puts the valence top at zone-boundary point k = (0, 0.5, 0.5), so the holes' masses may differ from these.", "The gap of these bands, 1.51 eV, is well under HSE06's, 2.67, but HSE06 can overstate the gaps of such compounds, so either may be the nearer."], "on_the_method": {"known_error": "We have no test on magnets or on bands as narrow as its electrons' and holes', whose masses depend strongly on the functional and the U, and whose real carriers often hop as small polarons."}}, "run_times": {"this_property": ["r²SCAN+U single point with band energies, 4 runs (18 atoms, 180 k-points, spin-polarised): from 36 s (bands at 100 k-points) to 2.2 min (bands at 320 k-points) on 16 vCPUs, summing to 5.0 min.", "BoltzTraP2, band interpolation and Boltzmann transport (18 atoms, 12 bands, 358 irreducible k-points): 8 s on 4 vCPUs (AMD EPYC).", "Together these used 81 vCPU-minutes."]}}